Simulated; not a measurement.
{"formula": "LaAlO3", "space_group": "R-3c", "property": "refractive index and optical absorption", "method": {"name": "r²SCAN by independent particles, moved to HSE06's gap, without excitons, local fields, phonons or spin–orbit coupling", "program": "dft", "known_error": "In our tests on 54 crystals with direct gaps over 1.2 eV, it missed the refractive index measured below the gap by 3% on average, while Abbe numbers were about a quarter too high, and absorption near the edge was often only half the measured."}, "notes": ["r²SCAN misplaces the f levels of La, so the transitions from or to them are unreliable.", "The remaining notes are on the crystal's structure and ground state.", "The gap in r²SCAN is typically 20 to 30% too narrow, by our tests."], "structure": {"cell": {"a": 5.368, "c": 13.11}, "sites": [["La", "6a", 0, 0, 0.25], ["Al", "6b", 0, 0, 0], ["O", "18e", 0.4704, 0, 0.25]], "relaxed_in": "r²SCAN", "starting_structure": "a measured one from the Crystallography Open Database"}, "values": {"refractive_index_at_long_wavelengths": 2.02, "electronic_permittivity": 4.09, "refractive_index_at_589_nm": 2.05, "refractive_index_at_589_nm_by_polarisation": {"across c": 2.06, "along c": 2.05}, "birefringence_at_long_wavelengths": 0.012, "birefringence_at_589_nm": 0.012, "abbe_number": 46, "onset_of_direct_absorption_at_1_per_μm_eV": 5.81, "onset_above_band_gap_eV": 0.5, "onset_of_direct_absorption_at_10_per_μm_eV": 6.16, "direct_absorption_at_589_nm_per_μm": 0, "efficiency_of_an_ideal_solar_cell_0.5_μm_thick_by_direct_absorption_percent": 0.0}, "measured": ["The measured refractive index is 2, for light of 1,240 nm, by spectroscopic ellipsometry, on a single crystal (Nepomniashchaia et al., Optical Materials Express, 2022).", "An index that is measured with visible or near-infrared light lies above its long-wavelength limit, and the more so the nearer the light is to the gap.", "Measured: electronic permittivity 4.51 (perovskite, single crystal, FTIR reflectivity with factorized TO-LO fit).", "Measured: refractive index 2 (single crystal, at 611 nm)."], "ground_state": {"method": "r²SCAN", "program": "dft", "energy_above_hull_meV_per_atom": 0, "magnetic_order": "none"}, "notes_on_the_results": {"notes": ["Every transition is moved up by 0.93 eV, which makes the least direct gap 5.38 eV, as in HSE06. The band gap in HSE06 is 5.31 eV, and without phonons nothing is absorbed between the two.", "The transition across r²SCAN's least direct gap, at Γ, is weak: its Kane energy 2|p|²/m is 0.02 eV, as a mean over polarisations (0.03 across c and 0.00 along c). That is summed over the 2 transitions within about 0.03 eV of the lowest. The first transition at that point whose mean Kane energy is 1 eV or more lies 1.35 eV higher.", "Direct absorption that is under 1 per μm, but can still matter in a thick piece, begins at the least direct gap of 5.38 eV.", "Some polarisation reaches 1 per μm at 5.78 eV, and at 5.90 eV all of them do, a spread of 0.13 eV. By axis, it is first reached at 5.78 eV across c and 5.90 eV along c.", "Up to 12 eV, the mean ε₂, smoothed, has peaks of 5.1 at 7.1 eV and 7.2 at 9.0 eV.", "The onsets share the error of HSE06's gap. In our tests on crystals other than halides to which it gave 4 to 6 eV, HSE06 missed 14 measured band gaps by 0.4 eV on average, nearly always too narrow, and 28 edges of absorption by as much, either way."]}, "run_times": {"this_property": ["HSE06 single point with band energies (10 atoms, 4×4×4 k-mesh, bands at 1 k-point): 16 s on 16 vCPUs (AMD EPYC).", "r²SCAN single point with independent-particle optics, 2 runs (10 atoms, 196 k-points): 15 s (1 k-point for the optics, 41 empty bands) and 3.4 min (51 empty bands) on 4 vCPUs (Intel Xeon).", "Together these used 19 vCPU-minutes."]}}